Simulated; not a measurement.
{"formula": "Sr6PdP2N", "space_group": "P2_1/c", "property": "relaxed structure and formation energy", "method": {"name": "r²SCAN+rVV10", "program": "dft"}, "notes": ["A learned potential took the relaxation's first steps, and DFT finished it. No distortion of lower symmetry was looked for, except any that an order of spins or orbitals brings, so the crystal may be unstable against one.", "In our tests the cohesive energies of 22 transition metals missed by 0.4 eV per atom on average, and a compound carries its elements' errors in proportion.", "A label such as Sr1 counts that element's sites, in the structure's order.", "Our list of phases has no other structure of this formula, so none was compared.", "Its gap is called direct or indirect in the zone of the magnetic cell, which is twice as large as the crystal's primitive cell and folds its bands.", "r²SCAN+rVV10 can choose the wrong magnetic order, or give one to a crystal that really has none."], "structure": {"cell": {"a": 7.138, "b": 7.839, "c": 12.368, "beta": 123.81}, "sites": [["Sr", "4e", 0.1381, 0.1709, 0.4353], ["Sr", "4e", 0.2659, 0.7076, 0.4306], ["Sr", "4e", 0.4079, 0.0555, 0.2693], ["Pd", "2a", 0, 0, 0], ["P", "4e", 0.2097, 0.0925, 0.7477], ["N", "2d", 0.5, 0, 0.5]], "relaxed_in": "r²SCAN+rVV10", "before_relaxation": {"source": "a calculated one from the Alexandria database", "space_group": "P2_1/c", "cell": {"a": 7.196, "b": 7.874, "c": 12.583, "beta": 123.68}, "sites": [["Sr", "4e", 0.1379, 0.1704, 0.4334], ["Sr", "4e", 0.2639, 0.7069, 0.4284], ["Sr", "4e", 0.4108, 0.0562, 0.2702], ["Pd", "2a", 0, 0, 0], ["P", "4e", 0.2084, 0.0924, 0.7474], ["N", "2d", 0.5, 0, 0.5]]}}, "values": {"formation_energy_eV_per_atom": -0.898, "energy_above_hull_meV_per_atom": 91, "cohesive_energy_eV_per_atom": 3.7, "band_gap_eV": 0.36, "gap_is_direct": false, "least_direct_gap_eV": 0.47, "density_g_per_cm3": 4.09, "volume_Å3_per_atom": 28.75, "magnetic_order": "antiferromagnetic", "kind_of_order_is_decided_in_this_method": true, "net_moment_μB_per_formula_unit": 0.0, "dimensions_of_bonding": 3, "is_polar": false, "nearest_neighbours_Å": {"Sr–N": 2.58, "Sr–Pd": 2.97, "Sr–P": 3.04}, "neighbours": {"Sr1": "1 N at 2.61 Å, 1 Pd at 3.02 Å, 3 P (1 at 3.05, 1 at 3.23 and 1 at 3.66 Å) and 5 Sr at 3.62 to 3.79 Å", "Sr2": "1 N at 2.68 Å, 1 Pd at 2.97 Å, 3 P (1 at 3.13, 1 at 3.24 and 1 at 3.75 Å) and 5 Sr at 3.61 to 3.83 Å", "Sr3": "1 N at 2.58 Å, 1 Pd at 2.99 Å and 2 P at 3.04 and 3.08 Å", "Pd": "6 Sr (2 at 2.97, 2 at 2.99 and 2 at 3.02 Å) [octahedron, angles 85 to 95°]", "P": "8 Sr (6 at 3.04 to 3.24 and 2 at 3.66 to 3.75 Å)", "N": "6 Sr (2 at 2.58, 2 at 2.61 and 2 at 2.68 Å) [NSr₆ octahedron, angles 87 to 93°]"}, "lowest_mixture_of_other_formulas": [{"formula": "Sr3PN", "space_group": "Pnma", "share_of_atoms": 0.5, "formation_energy_eV_per_atom": -1.081, "structure_is_from": "our own calculations"}, {"formula": "Sr5P3", "space_group": "P6_3/mcm", "share_of_atoms": 0.267, "formation_energy_eV_per_atom": -1.217, "structure_is_by_analogy": true}, {"formula": "Sr3Pd2", "space_group": "R-3", "share_of_atoms": 0.167, "formation_energy_eV_per_atom": -0.512, "structure_is_by_analogy": true}, {"formula": "SrPd", "space_group": "Cmcm", "share_of_atoms": 0.067, "formation_energy_eV_per_atom": -0.577, "structure_is_from": "the Materials Project"}], "energy_above_that_mixture_meV_per_atom": 91}, "notes_on_the_results": {"notes": ["The hull is built from a list of measured and predicted phases of these elements, in the same method. Most of those were relaxed by a learned potential and then loosely by DFT, which in a few left the potential's cell as it was. Unlike the crystal, the competing phases and elements weren't searched for opposed orders of spins that no one atom holds, which could lower some of them.", "Through its 3 P and 1 N, Sr1 shares edges with 6 Sr, and corners with 14 Sr (Sr–P/N–Sr 74 to 180°). Through its 3 P and 1 N, Sr2 shares edges with 5 Sr, and corners with 16 Sr (Sr–N/P–Sr 74 to 180°). Through its 2 P and 1 N, Sr3 shares edges with 3 Sr, and corners with 13 Sr (Sr–N/P–Sr 74 to 180°). That count leaves out Pd.", "The formation energy is relative to fcc Sr (ferromagnetic in r²SCAN+rVV10, unlike the real metal; the moments lower that metal by about 8 meV per Sr atom), fcc Pd (ferromagnetic in r²SCAN+rVV10, unlike the real metal; the moments lower that metal by about 10 meV per Pd atom), black P (measured enthalpies usually start from red P or else from white P, which lies higher) and N₂ molecules.", "Each spin is spread over several atoms or lies between them. The spin density's absolute value adds up to 0.95 μB per formula unit, and the moments within atomic spheres, without their signs, to 0.11. The state that counts as parallel spins has a net moment of 1.00 μB per formula unit."], "on_the_method": {"known_error": "On compounds with a large volume per atom in our tests, it missed measured formation enthalpies by 0.06 eV per atom and volumes by 1.7% on average. Its competing phases and elements may have used any of our builds. Put on one zero, their energies agreed within 0.13 meV per atom in nine of ten, but about one magnetic run in fifty ended in another state."}}, "run_times": {"relaxation_and_ground_state": ["The learned potential PET-MAD, first guess at the structure, which DFT may not use (20 atoms): 8 s on 4 vCPUs (AMD EPYC).", "r²SCAN+rVV10 single point, 16 runs: from 6 s (20 atoms, 36 k-points, light settings) to 41 s (40 atoms, 16 k-points, spin-polarised, light settings) on 16 vCPUs, summing to 5.4 min.", "r²SCAN+rVV10 relaxation, 3 runs (20 atoms): from 7 s (72 k-points, 2 steps) to 36 s (36 k-points, spin-polarised, 5 steps) on 16 vCPUs, summing to 51 s.", "r²SCAN+rVV10 single point, 38 runs (spin-polarised): from 13 s (20 atoms, 12 k-points, light settings) to 12 min (40 atoms, 9 k-points, light settings) on 4 vCPUs (Intel Xeon), summing to 82 min.", "r²SCAN+rVV10 single point, 5 runs (40 atoms, spin-polarised): from 76 s (96 k-points) to 5.7 min (36 k-points) on 16 vCPUs (Intel Xeon), summing to 18 min.", "r²SCAN+rVV10 single point with band energies, 3 runs (40 atoms, 36 k-points, spin-polarised): from 68 s (bands at 27 k-points) to 2.5 min (bands at 61 k-points) on 16 vCPUs (Intel Xeon), summing to 4.8 min.", "Together these used 13 vCPU-hours."]}}